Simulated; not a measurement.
{"formula": "YbP", "space_group": "Fm-3m", "property": "a calculation that gave no result", "of": "relaxed structure and ground state", "method": {"name": "MS2", "program": "VASP 6.6.1", "in_general": "The crystal is relaxed with density functional theory in VASP, a plane-wave PAW code, using MS2, a meta-GGA functional, with spin. DFT starts from a learned potential's guess (PET-MAD or PET-OMat) where that lies near the starting structure, and from the starting structure too where the guess goes far. A few collinear magnetic orders are tried wherever a moment survives, and the relaxation keeps the starting symmetry unless such an order lowers it. All this is at 0 K, for perfectly ordered crystals, without zero-point energy, spin–orbit coupling, a Hubbard U or long-range dispersion forces. VASP gives the energies, forces and stresses, and our own optimiser moves the atoms and the cell, with the stress corrected for the finite cutoff. In our tests, runs on one structure settled in states up to 0.17 eV per atom apart, and volumes were up to 8% too small."}, "notes": ["Its times may leave out other runs that it had begun."], "structure": {"relaxed_in": null, "starting_structure": "a calculated one from the Materials Project", "before_relaxation": {"space_group": "Fm-3m", "cell": {"a": 5.8}, "sites": [["Yb", "4a", 0, 0, 0], ["P", "4b", 0.5, 0.5, 0.5]]}}, "notes_on_the_results": {"notes": ["The electrons settled in another state when the bands were calculated."]}, "run_times": {"this_calculation": ["VASP, MS2 single point, 9 runs (light settings): from 56 s (2 atoms, 1,024 k-points) to 1.7 h (8 atoms, 256 k-points, spin-polarised) on 4 vCPUs, summing to 4.7 h.", "The learned potential PET-OMat, finite-difference Hessian to precondition DFT's relaxation, 4 runs: from 8 s to 9 s (both of those: 4 atoms) on 4 vCPUs, summing to 35 s.", "VASP, MS2 relaxation (2 atoms, 1,024 k-points, spin-polarised, 5 steps): 25 min on 4 vCPUs (Intel Xeon).", "VASP, MS2 relaxation, 3 runs (spin-polarised): from 7.7 min (4 atoms, 256 k-points, 3 steps) to 5.8 h (4 atoms, 1,372 k-points, 6 steps) on 16 vCPUs, summing to 6.2 h.", "VASP, MS2 relaxation, with its SCF unconverged (4 atoms, 1,372 k-points, spin-polarised): 5.8 h on 16 vCPUs (AMD EPYC).", "VASP, check of an input that wasn't run, unfinished: 4 s on 16 vCPUs (AMD EPYC).", "VASP, MS2 single point with band energies (4 atoms, 1,372 k-points, bands at 150 k-points, spin-polarised): 22 min on 16 vCPUs (AMD EPYC).", "Together these used 217 vCPU-hours."]}}